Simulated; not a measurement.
{"formula": "CaPt2", "space_group": "Fd-3m", "property": "electric field gradients and quadrupole couplings", "method": {"name": "r²SCAN", "program": "dft", "known_error": "In our tests on 74 crystals, 83 quadrupole couplings of various elements lay typically 10% from the measured ones, and within 25% four times in five, though small ones can be far off."}, "notes": ["The gradients are for atoms at rest. Vzz is the tensor's principal value of largest size.", "Spin–orbit coupling is left out, which can move the gradients at and beside Pt. In our tests it moved some heavy elements' by next to nothing, and Bi's in Bi₂Se₃ by over half."], "values": {"sites": {"Ca": {"Vzz_1e21_V_per_m2": 0.0}, "Pt": {"Vzz_1e21_V_per_m2": null}}}, "structure": {"origin_choice": 2, "cell": {"a": 7.652}, "sites": [["Ca", "8a", 0.125, 0.125, 0.125], ["Pt", "16d", 0.5, 0.5, 0.5]], "relaxed_in": "r²SCAN", "starting_structure": "a calculated one from the Materials Project"}, "ground_state": {"method": "r²SCAN", "program": "dft", "energy_above_hull_meV_per_atom": 0, "magnetic_order": "none"}, "notes_on_the_results": {"notes": ["In 10²¹ V/m², Vzz comes out as −25.1 (asymmetry 0.00) at Pt. That isn't given as a value, since it's what is left of large parts that cancel, on which our codes have disagreed."]}, "run_times": {"this_property": ["r²SCAN single point with electric field gradients, 2 runs (6 atoms): 4 s (12×12×12 k-mesh) and 7 s (15×15×15 k-mesh) on 4 vCPUs (AMD EPYC)."]}}